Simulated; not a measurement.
{"material": "amorphous SiO₂/largely crystalline HfO₂ with an oxide layer of P, at 10.9×10¹⁴ cations/cm²", "family": "thinner and thicker dipole layers between amorphous silica and largely crystalline hafnia", "design": {"dopant": "P", "codopant": null, "share": 50, "cations": 12}, "added_cations_1e14_per_cm2": {"P": 10.88}, "method": "Learned potentials made this structure. NEP89 quenched the two films, and PET-MAD relaxed them, and then, with every mass set to 25 u, melted the middle of the stack at 5000 K, held it at 3200 K for 4.5 ps, cooled it to 1400 K in 9 ps and then to 100 K, and relaxed it. r²SCAN at 500 eV (PAW, Γ point, dipole correction) then relaxed it for up to 12 steps, towards 0.12 eV/Å. Atoms tagged 0 stayed where the potentials put them, and those tagged 2 moved as one body. The undoped stacks' and crystalline oxides' values were calculated beforehand in the DFT code, with the same PAW files. A threshold shift is the vacuum step of a blank, which is the same stack with a layer of HfO₂, less this stack's. In trials with P alone, at eight cations a cell, no chain of bonds joined the silica to the hafnia in 3 of 16 cells. The shift of such a cell is that of two separate faces with the oxide between them, and not of a bonded gate stack. The blank's layer has as many cations as this one. What HSE06 adds to the blank is taken from a blank with eight. No cell was tested for whether bonds still join the silica to the hafnia.", "check_against_measurements": "At this dose the method failed its check. With La, Al and Y, mean shifts from the blank were 0.37 V off, where predicting no shift gives 0.29, though the three came out in the measured order. From the stack with no layer, which wasn't the check's zero, they were 0.20 V off. The measured values were interpolated or scaled from other doses, and the other elements and quantities are unchecked at this one. No measured shift was compared for P.", "limits": "There is no silicon channel, gate metal or fixed charge, and the layer was put at the interface by hand. The potentials have no explicit long-range electrostatics. PET-MAD's energies favour large dipoles more than r²SCAN's do, so it probably exaggerates differences between layers. The slab's free faces can set its gap. The melt's height is fixed by an assumed volume for each oxide, which the added thickness mostly repeats.", "note": "This is one small glass. Its step scatters from glass to glass by 0.6 to 1.2 V, depending on the layer, so only the mean of many is a prediction. A state's shares are as the DFT code divides it among the atoms, and another division would give other shares.", "zero_of_the_shifts": "The blank only adds HfO₂ to HfO₂, which should shift nothing, yet its vacuum step lies 0.41 ± 0.05 V from that of the stack with no layer, for an unknown cause. So the zero of these shifts is unsure by about that much, and those from the blank were mostly more negative than the measured ones.", "threshold_shift_of_all_cells_V": {"mean": -1.039, "standard_error": 0.156, "cells": 119, "mean_from_the_stack_with_no_layer": -0.634}, "r2SCAN": {"vacuum_step_hafnia_less_silica_eV": -1.343, "slab_gap_eV": 4.002, "highest_filled_state_shares": {"Si": 0.0, "O": 0.94, "Hf": 0.01, "P": 0.05}, "lowest_empty_state_shares": {"Si": 0.0, "O": 0.4, "Hf": 0.6, "P": 0.0}, "threshold_shift_V": 0.08, "largest_force_left_eV_per_angstrom": 0.336, "dopants": {"P": {"effective_coordination_number": 3.78, "oxygen_bond_angstrom": 1.535, "share_of_its_oxygens_on_Si": 0.21, "share_of_its_oxygens_on_Hf": 0.33}}, "Si_O_Si_bridges": 44, "oxygens_on_one_Si": 8, "O_O_bonds": 0}, "structure_from_the_learned_potentials": {"cell_angstrom": [10.5, 10.5, 33.0], "elements": "Si Si O O Si O Si O Si Si O O O O O O Si O O Si O O Si O O O O O Si O O O O Si O O Si Si O O Si O Si Si O O Si Si O O O O O O Si O O O O O O O Si O O Si O Si Si O O Si O O O Hf Hf O Hf Hf O Hf Hf O O O O O O Hf O O O O O O O O O Hf Hf O O O Hf Hf O O O Hf O O O O Hf O Hf O O Hf Hf O Hf Hf Hf Hf O O O O O Hf O Hf O O O O O Hf O O O Hf P P P O P O P O P O P O O O O P O O O P P O O O O O O O O O O O O O O O O P O O P O", "tags": "101011110001111000100001101100000001100111100011101010011100011000010001112212221112122122111221222121121112122221211122121121211122221121211122111111111111111111111111111111111111111111", "positions_angstrom": [[0.179, 3.802, 12.456], [3.743, 7.962, 6.52], [9.71, 7.941, 13.049], [6.683, 7.696, 8.415], [9.476, 6.549, 12.248], [1.308, 7.88, 9.816], [5.719, 9.304, 12.28], [2.707, 5.61, 9.568], [7.82, 4.75, 7.573], [2.595, 2.684, 7.849], [5.491, 1.182, 6.686], [1.1, 9.805, 13.164], [5.525, 5.557, 12.786], [5.912, 0.204, 13.058], [5.903, 9.626, 10.694], [7.615, 5.301, 9.091], [2.109, 6.927, 8.829], [10.08, 1.79, 8.686], [6.262, 6.845, 10.787], [6.416, 6.373, 9.299], [4.412, 10.348, 8.648], [3.906, 3.559, 8.168], [4.159, 0.345, 7.112], [7.992, 1.476, 11.097], [6.636, 8.132, 12.899], [9.396, 4.462, 7.409], [3.376, 4.186, 12.992], [4.476, 1.189, 11.052], [6.806, 7.455, 6.803], [1.114, 6.364, 7.697], [6.284, 1.548, 9.183], [2.072, 2.208, 9.285], [2.573, 7.153, 5.668], [4.028, 4.717, 9.289], [5.128, 5.672, 8.636], [0.545, 3.601, 10.854], [10.204, 8.075, 9.893], [6.64, 1.864, 7.617], [7.368, 5.939, 6.547], [4.352, 7.116, 14.511], [2.538, 3.98, 14.332], [10.459, 5.369, 12.651], [10.143, 9.4, 12.522], [9.496, 8.738, 6.875], [3.752, 9.564, 6.22], [1.523, 3.654, 7.176], [4.959, 1.424, 12.586], [0.569, 2.23, 9.926], [4.597, 4.178, 10.696], [0.493, 5.216, 5.48], [8.035, 5.953, 12.627], [6.892, 3.44, 7.34], [1.122, 3.503, 13.75], [9.544, 8.254, 8.436], [1.056, 6.641, 6.105], [9.535, 6.812, 10.646], [10.051, 9.316, 10.907], [0.081, 1.231, 11.145], [3.296, 7.754, 8.084], [2.926, 1.389, 6.959], [8.011, 1.134, 7.22], [0.337, 9.187, 15.527], [4.814, 4.216, 12.294], [10.473, 7.84, 5.923], [5.292, 7.533, 6.187], [9.605, 1.288, 7.192], [10.063, 10.273, 6.81], [5.316, 0.43, 9.876], [0.107, 3.94, 6.472], [7.954, 8.522, 6.333], [10.096, 2.412, 6.083], [6.622, 6.609, 12.329], [2.949, 9.332, 20.21], [8.564, 9.283, 23.622], [1.874, 4.034, 25.703], [8.594, 0.533, 27.085], [7.078, 2.104, 21.571], [4.592, 7.539, 25.51], [3.347, 0.536, 27.095], [6.008, 2.285, 25.984], [5.224, 4.82, 15.312], [1.76, 9.416, 21.826], [3.115, 2.459, 20.725], [9.844, 4.038, 25.499], [0.255, 2.312, 23.864], [9.843, 0.536, 25.503], [4.643, 2.289, 27.461], [3.326, 9.089, 23.109], [4.593, 0.539, 25.507], [0.76, 5.786, 25.985], [10.496, 4.595, 21.83], [5.849, 7.596, 22.012], [8.174, 1.917, 23.429], [9.842, 7.537, 25.5], [1.873, 7.537, 25.705], [6.928, 8.901, 20.016], [9.891, 2.288, 27.459], [7.451, 9.286, 27.509], [7.45, 5.781, 27.514], [7.156, 9.14, 22.18], [6.008, 9.286, 25.987], [2.997, 0.9, 22.119], [7.348, 3.996, 22.268], [2.2, 2.286, 27.52], [9.834, 7.529, 23.365], [9.728, 0.591, 23.414], [5.07, 2.695, 21.476], [2.201, 9.286, 27.519], [0.588, 9.443, 23.726], [3.345, 7.536, 27.096], [7.122, 0.535, 25.693], [4.593, 4.043, 25.509], [1.873, 0.536, 25.706], [1.024, 7.511, 22.094], [0.76, 2.285, 25.988], [5.38, 2.28, 23.911], [7.153, 5.984, 22.228], [5.878, 5.758, 23.842], [9.892, 9.282, 27.459], [8.597, 7.532, 27.086], [9.277, 3.754, 23.396], [7.45, 2.283, 27.508], [4.553, 0.467, 23.312], [4.498, 7.538, 23.48], [0.759, 9.285, 25.988], [1.773, 5.594, 22.358], [7.123, 4.036, 25.694], [3.381, 5.898, 23.529], [9.631, 4.3, 19.419], [4.448, 0.755, 15.847], [7.12, 7.533, 25.701], [3.345, 4.035, 27.096], [9.892, 5.783, 27.456], [8.596, 4.033, 27.084], [0.596, 5.852, 23.95], [8.583, 0.068, 21.385], [4.642, 5.786, 27.471], [1.161, 2.992, 20.347], [2.2, 5.786, 27.516], [4.685, 4.064, 23.165], [9.502, 0.643, 19.151], [8.612, 5.757, 23.611], [4.644, 9.288, 27.465], [6.006, 5.783, 25.992], [6.274, 9.445, 18.802], [4.217, 5.849, 15.477], [5.552, 6.733, 17.855], [5.616, 2.883, 12.738], [1.414, 9.71, 14.719], [3.587, 1.318, 13.484], [4.172, 5.485, 20.207], [9.443, 2.745, 12.748], [3.344, 10.133, 18.938], [1.928, 0.64, 15.151], [10.262, 3.612, 20.541], [6.732, 5.937, 17.632], [5.821, 8.317, 17.797], [7.286, 10.338, 18.018], [0.394, 0.565, 21.495], [3.379, 1.322, 15.052], [2.975, 9.528, 17.67], [3.795, 4.189, 19.544], [6.054, 0.356, 21.966], [9.856, 10.419, 20.484], [3.314, 7.89, 13.573], [2.978, 6.234, 20.768], [9.218, 0.203, 12.92], [2.731, 5.346, 15.286], [10.484, 9.089, 20.27], [4.282, 6.587, 16.898], [5.012, 10.26, 19.102], [8.462, 1.948, 17.249], [3.011, 2.809, 15.365], [9.316, 2.639, 21.344], [2.311, 7.063, 12.924], [5.222, 5.244, 21.32], [2.793, 8.908, 14.672], [7.277, 1.779, 19.578], [2.858, 3.779, 22.357], [4.846, 6.573, 19.261], [5.783, 9.28, 23.894], [9.185, 1.427, 11.927], [3.028, 1.113, 19.223], [8.451, 7.487, 21.815], [8.111, 1.208, 18.429], [4.183, 8.733, 12.595]]}, "structure_after_r2SCAN": {"cell_angstrom": [10.5, 10.5, 33.0], "elements": "Si Si O O Si O Si O Si Si O O O O O O Si O O Si O O Si O O O O O Si O O O O Si O O Si Si O O Si O Si Si O O Si Si O O O O O O Si O O O O O O O Si O O Si O Si Si O O Si O O O Hf Hf O Hf Hf O Hf Hf O O O O O O Hf O O O O O O O O O Hf Hf O O O Hf Hf O O O Hf O O O O Hf O Hf O O Hf Hf O Hf Hf Hf Hf O O O O O Hf O Hf O O O O O Hf O O O Hf P P P O P O P O P O P O O O O P O O O P P O O O O O O O O O O O O O O O O P O O P O", "tags": "101011110001111000100001101100000001100111100011101010011100011000010001112212221112122122111221222121121112122221211122121121211122221121211122111111111111111111111111111111111111111111", "positions_angstrom": [[0.114, 3.818, 12.402], [3.743, 7.962, 6.52], [9.647, 7.972, 13.007], [6.683, 7.696, 8.415], [9.443, 6.56, 12.238], [1.3, 7.886, 9.811], [5.658, 9.31, 12.3], [2.705, 5.608, 9.565], [7.82, 4.75, 7.573], [2.595, 2.684, 7.849], [5.491, 1.182, 6.686], [1.03, 9.864, 13.036], [5.504, 5.542, 12.871], [5.875, 0.209, 13.076], [5.87, 9.627, 10.715], [7.615, 5.301, 9.091], [2.109, 6.927, 8.829], [10.08, 1.79, 8.686], [6.221, 6.801, 10.802], [6.416, 6.373, 9.299], [4.412, 10.348, 8.648], [3.906, 3.559, 8.168], [4.159, 0.345, 7.112], [7.969, 1.507, 11.015], [6.549, 8.121, 12.915], [9.396, 4.462, 7.409], [3.35, 4.21, 12.993], [4.467, 1.199, 11.056], [6.806, 7.455, 6.803], [1.114, 6.364, 7.697], [6.284, 1.548, 9.183], [2.072, 2.208, 9.285], [2.573, 7.153, 5.668], [4.028, 4.717, 9.289], [5.128, 5.672, 8.636], [0.491, 3.629, 10.804], [10.194, 8.069, 9.885], [6.64, 1.864, 7.617], [7.368, 5.939, 6.547], [4.152, 7.159, 14.522], [2.445, 3.983, 14.28], [10.426, 5.38, 12.656], [10.053, 9.429, 12.461], [9.496, 8.738, 6.875], [3.752, 9.564, 6.22], [1.523, 3.654, 7.176], [4.93, 1.429, 12.598], [0.562, 2.24, 9.913], [4.592, 4.191, 10.707], [0.493, 5.216, 5.48], [8.004, 5.967, 12.619], [6.892, 3.44, 7.34], [1.081, 3.436, 13.646], [9.544, 8.254, 8.436], [1.056, 6.641, 6.105], [9.527, 6.806, 10.636], [9.976, 9.336, 10.85], [0.066, 1.253, 11.139], [3.296, 7.754, 8.084], [2.926, 1.389, 6.959], [8.011, 1.134, 7.22], [0.103, 9.3, 15.339], [4.792, 4.226, 12.305], [10.473, 7.84, 5.923], [5.292, 7.533, 6.187], [9.605, 1.288, 7.192], [10.063, 10.273, 6.81], [5.31, 0.437, 9.879], [0.107, 3.94, 6.472], [7.954, 8.522, 6.333], [10.096, 2.412, 6.083], [6.575, 6.6, 12.351], [1.299, 9.96, 20.299], [6.898, 9.929, 23.772], [0.167, 4.676, 25.821], [6.887, 1.174, 27.203], [5.408, 2.749, 21.665], [2.885, 8.18, 25.628], [1.64, 1.177, 27.213], [4.301, 2.926, 26.102], [5.014, 5.117, 15.76], [0.104, 10.041, 21.929], [1.456, 3.09, 20.837], [8.138, 4.679, 25.617], [-1.432, 2.959, 23.981], [8.136, 1.177, 25.621], [2.936, 2.93, 27.579], [1.672, 9.708, 23.186], [2.886, 1.18, 25.625], [-0.946, 6.427, 26.103], [8.844, 5.21, 21.933], [4.197, 8.25, 22.124], [6.498, 2.562, 23.529], [8.135, 8.178, 25.618], [0.166, 8.178, 25.823], [5.415, 9.494, 20.188], [8.184, 2.929, 27.577], [5.744, 9.928, 27.627], [5.744, 6.422, 27.632], [5.507, 9.789, 22.331], [4.301, 9.927, 26.105], [1.346, 1.531, 22.228], [5.626, 4.635, 22.387], [0.493, 2.927, 27.638], [8.167, 8.163, 23.478], [8.058, 1.234, 23.538], [3.41, 3.353, 21.561], [0.494, 9.927, 27.637], [-1.076, 10.094, 23.832], [1.638, 8.177, 27.215], [5.416, 1.176, 25.811], [2.886, 4.684, 25.627], [0.166, 1.177, 25.825], [-0.634, 8.141, 22.236], [-0.947, 2.926, 26.106], [3.69, 2.917, 24.013], [5.487, 6.627, 22.282], [4.211, 6.406, 23.93], [8.185, 9.923, 27.577], [6.89, 8.173, 27.204], [7.594, 4.396, 23.502], [5.743, 2.924, 27.626], [2.886, 1.098, 23.429], [2.844, 8.166, 23.593], [-0.948, 9.926, 26.106], [0.104, 6.217, 22.492], [5.416, 4.677, 25.812], [1.711, 6.543, 23.635], [8.019, 4.928, 19.508], [4.146, 0.666, 15.928], [5.413, 8.174, 25.819], [1.638, 4.676, 27.214], [8.185, 6.424, 27.574], [6.889, 4.674, 27.202], [-1.1, 6.47, 24.064], [6.938, 0.722, 21.526], [2.936, 6.427, 27.589], [-0.508, 3.575, 20.462], [0.493, 6.427, 27.634], [3.039, 4.707, 23.254], [7.879, 1.307, 19.296], [6.926, 6.39, 23.691], [2.938, 9.929, 27.583], [4.299, 6.424, 26.11], [4.765, 10.001, 18.958], [3.888, 6.003, 15.594], [4.204, 7.242, 18.23], [5.577, 2.887, 12.768], [1.242, 9.797, 14.605], [3.556, 1.316, 13.492], [2.438, 6.119, 20.279], [9.363, 2.779, 12.689], [1.818, 10.74, 19.061], [1.734, 0.738, 15.008], [8.61, 4.237, 20.645], [5.379, 6.514, 18.673], [4.405, 8.815, 17.98], [5.758, 10.902, 18.172], [-1.243, 1.217, 21.616], [3.221, 1.33, 15.033], [1.526, 10.183, 17.754], [2.082, 4.808, 19.633], [4.398, 1.003, 22.096], [8.211, 11.069, 20.626], [3.174, 7.961, 13.55], [1.235, 6.84, 20.854], [9.132, 0.233, 12.864], [2.504, 5.363, 15.196], [8.806, 9.724, 20.416], [3.477, 6.864, 16.882], [3.48, 10.766, 19.278], [6.824, 2.549, 17.348], [2.949, 2.838, 15.332], [7.63, 3.29, 21.44], [2.197, 7.16, 12.836], [3.52, 5.928, 21.369], [2.605, 8.963, 14.649], [5.624, 2.39, 19.671], [1.208, 4.41, 22.468], [2.982, 7.2, 19.236], [4.104, 9.917, 24.016], [9.142, 1.456, 11.869], [1.552, 1.729, 19.347], [6.802, 8.143, 21.957], [6.49, 1.827, 18.544], [4.103, 8.803, 12.63]]}, "run_times": ["melt and quench of 2 cells with the learned potential PET-MAD, 64 runs (186 atoms): 3,452 to 8,199 s each on 4 vCPUs (AMD EPYC, Intel Xeon).", "r²SCAN relaxation, 126 runs (186 atoms): 158 to 898 s each on 16 vCPUs (AMD EPYC, Intel Xeon).", "HSE06 single point, 4 runs (186 atoms): 742 to 1,096 s each on 16 vCPUs (AMD EPYC)."]}